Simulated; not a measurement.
{"formula": "BaZnF4", "space_group": "Pnma", "property": "electric field gradients and quadrupole couplings", "method": {"name": "r²SCAN", "program": "dft", "known_error": "In our tests on 74 crystals, 83 quadrupole couplings of various elements lay typically 10% from the measured ones, and within 25% four times in five, though small ones can be far off."}, "notes": ["The gradients are for atoms at rest. Vzz is the tensor's principal value of largest size. A coupling is the size of eQVzz/h, for the isotope's tabulated quadrupole moment Q (Stone, IAEA, INDC(NDS)-0833, 2021). A site's number counts its element's sites in the structure's order.", "The remaining notes are on the crystal's structure and ground state.", "The gap of a halide in r²SCAN is typically 25 to 35% too narrow, by our tests."], "caution": "Some of these results are doubtful; see the notes after them.", "structure": {"cell": {"a": 5.763, "b": 4.24, "c": 14.493}, "sites": [["Ba", "4c", 0.2494, 0.25, 0.1029], ["Zn", "4c", 0.2823, 0.25, 0.8393], ["F", "4c", 0.0167, 0.25, 0.9267], ["F", "4c", 0.1054, 0.25, 0.7245], ["F", "4c", 0.2132, 0.25, 0.3306], ["F", "4c", 0.4928, 0.25, 0.9455]], "relaxed_in": "r²SCAN", "starting_structure": "a calculated one from the Materials Project"}, "values": {"sites": {"Ba": {"Vzz_1e21_V_per_m2": -8.39, "asymmetry": 0.9, "isotope": "137Ba", "quadrupole_coupling_size_MHz": 47.9, "highest_NQR_line_MHz": 27.0}, "Zn": {"Vzz_1e21_V_per_m2": -4.16, "asymmetry": 0.94, "Vzz_axis": "towards a neighbouring F", "isotope": "67Zn", "quadrupole_coupling_size_MHz": 12.3, "highest_NQR_line_MHz": 3.28}, "F1": {"Vzz_1e21_V_per_m2": 4.74, "asymmetry": 0.1}, "F2": {"Vzz_1e21_V_per_m2": 7.44, "asymmetry": 0.23}, "F3": {"Vzz_1e21_V_per_m2": 7.29, "asymmetry": 0.19}, "F4": {"Vzz_1e21_V_per_m2": 5.24, "asymmetry": 0.15}}}, "ground_state": {"method": "r²SCAN", "program": "dft", "energy_above_hull_meV_per_atom": 8, "magnetic_order": "none"}, "notes_on_the_results": {"notes": ["Where the asymmetry is near 1, Vzz's sign and axis say little.", "The remaining notes are on the crystal's structure and ground state.", "The crystal's relaxation began in space group Pmn2_1 with 24 atoms in the primitive cell, and ended within 0.03 Å of the higher symmetry of space group Pnma.", "Another structure of this formula, a measured one (COD 2104455) in space group Cmc2_1, lies 6 meV per atom below the crystal."]}, "run_times": {"this_property": ["r²SCAN single point with electric field gradients (24 atoms, 112 k-points): 12 s on 16 vCPUs (AMD EPYC)."]}}